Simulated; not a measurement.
{"material": "P4/mmm CuAu(001) on Im-3m Fe(100)", "family": "joints between two conductors", "design": {"substrate": "Fe", "film": "CuAu", "fit": 1}, "method": "One abrupt interface between two stoichiometric slabs in vacuum, at 0 K, with the film strained to the substrate. Indices are on the axes of each space group's standard setting. Each crystal was relaxed beforehand in r²SCAN+rVV10 in VASP. The learned potential PET-MAD ranked its faces and endings, and with D3 chose the arrangement, and but for magnetic metals and some other magnets set the film's thinning and inner displacements and each slab's far face, which DFT holds as they are. r²SCAN+rVV10 in our DFT code (PAW, 480 eV, dipole correction) relaxed up to 6 Å on each side of the interface, and the same atoms of each slab alone, for up to three pairs of endings. The values are those of the pair with the highest work of separation less the cost of its two cuts, which is the potential's less what the bare slabs gain in DFT.", "check_against_measurements": {"summary": "The works were compared with published values for 30 pairs. The 6 pairs of solid elements, whose values rest on estimated surface energies, were 0.27 J/m² off (root mean square), but the 24 of a metal on a carbide, nitride or boride, mostly measured as liquid drops and then raised by 28% (the median by which the solid metals' calculated surface energies exceed their liquids' measured surface tensions), were 1.3 J/m² too high on average, and their differences hardly beat predicting none (1.15 against 1.26 J/m²). The work functions of 41 faces, nearly all of elements, were 0.31 eV off, and 0.11 eV too low on average. Works between other compounds, and the distance, are unchecked. About a fifth of the library was added after this comparison: most of its magnets, ordered alloys and semimetals, every crystal of over 24 atoms, and those with Pr, Nd or a noble gas.", "properties": {"work of separation": {"bar": "missed, with an error in a change of 1.18 J/m², against a bar of 0.45 and 1.44 for predicting no change", "least_change_taken_as_resolved": "1.45 J/m²"}, "contact potential": {"bar": "missed, with an error in a change of 0.41 eV, against a bar of 0.30 and 0.82 for predicting no change", "least_change_taken_as_resolved": "0.45 eV"}}}, "warnings": ["Nothing tests how far the two crystals would react in time, or whether this interface could be grown. Other faces, endings or oxygen contents can give very different values."], "caution": "Some of these results are doubtful; see the notes after them.", "substrate": {"formula": "Fe", "space_group": "Im-3m", "face": "(100)", "cells_in_the_ending": 1, "outer_planes_before_relaxing": "Fe, Fe at 1.4 Å, Fe at 2.9 Å", "bare_work_function_eV": 3.84}, "film": {"formula": "CuAu", "space_group": "P4/mmm", "face": "(001)", "cells_in_the_ending": 1, "outer_planes_before_relaxing": "Cu, Au at 1.7 Å", "on_the_relaxed_bare_face": "each element's outermost atom lies at a depth of 0.0 Å for Cu and 1.7 Å for Au", "note": "The lattice lengths are the unstrained crystal's, and the bare levels the strained film's.", "bare_work_function_eV": 4.38}, "fit": "1 cell of CuAu(001) on 1 of Fe(100), with [010] along [001], in 8.2 Å² and 17 atoms; the film is strained by −1.5% and −1.5% in the plane and +3.0% along its normal", "values": {"work_of_separation_J_per_m2": 4.36, "shortest_distance_across_A": 2.5, "contact_potential_eV": 0.55}, "standard_errors": {}, "definitions": {"work_of_separation_J_per_m2": "The energy to part the interface into two relaxed slabs, with the film still strained.", "shortest_distance_across_A": "The shortest distance between an atom of the substrate and one of the film.", "contact_potential_eV": "The film's work function less the substrate's, on the bare faces that join."}, "search": ["the learned potential PET-MAD, with D3's dispersion, relaxed 32 placings of 2 pairs of endings, and has a work of separation of 5.53 J/m² for this one", "CuAu ends, before relaxing and in one cell of its face, in Cu, Au at 1.7 Å", "the potential has no spin, and was given Cr in place of Fe", "in the search, ferromagnetic Fe kept its bulk's structure throughout"], "other_endings": ["in the same DFT with CuAu ending in Au, Cu at 1.7 Å, which ranks 0.78 J/m² behind: contact potential +1.18 eV and work of separation 3.58 J/m², with a bare work function of 5.01 eV for CuAu and Au–Fe nearest across (its joined cell's furthest atom, of Au, moved 0.04 Å)"], "bonding": "shortest distance across 2.50 Å (Cu–Fe, the film's atom first); contacts within 1.17 times their covalent radii and 0.7 Å of both atoms' shortest: Cu–Fe 61.3 per nm² at 2.50–2.87 Å", "structure": {"cell_A": [[2.855, 0.0, 0.0], [0.0, 2.855, 0.0], [0.0, 0.0, 38.4]], "symbols": "Fe Fe Fe Fe Fe Fe Fe Fe Fe Au Cu Au Cu Au Cu Au Cu", "substrate_atoms": 9, "positions_from_the_learned_potential_A": [[0.0, 0.0, 6.65], [1.43, 1.43, 8.08], [0.0, 0.0, 9.51], [1.43, 1.43, 10.93], [0.0, 0.0, 12.36], [1.43, 1.43, 13.79], [0.0, 0.0, 15.22], [1.43, 1.43, 16.64], [0.0, 0.0, 18.07], [2.85, 2.85, 31.75], [1.43, 1.42, 30.05], [0.0, 2.85, 28.29], [1.43, 1.43, 26.53], [2.85, 2.85, 24.77], [1.43, 1.43, 23.02], [0.0, 0.0, 21.28], [1.43, 1.43, 19.56]], "relaxed_positions_A": [[0.0, 0.0, 6.65], [1.43, 1.43, 8.08], [0.0, 0.0, 9.51], [1.43, 1.43, 10.93], [0.0, 0.0, 12.36], [1.43, 1.43, 13.78], [0.0, 0.0, 15.22], [1.43, 1.43, 16.65], [-0.0, 0.0, 18.04], [2.85, 2.85, 31.8], [1.43, 1.43, 30.11], [0.0, 2.86, 28.35], [1.43, 1.43, 26.59], [2.85, 2.86, 24.82], [1.43, 1.43, 23.06], [-0.0, 0.0, 21.28], [1.43, 1.43, 19.52]], "largest_force_eV_per_A": 0.021}, "notes_on_the_results": {"warnings": ["The calculated cell of CuAu differs in shape from its measured one by over 5%, so the fit and the strains may not be the real crystal's."]}, "run_times": ["structure search with the learned potential PET-MAD and D3 (17 atoms): 47 s on 16 vCPUs (AMD EPYC).", "r²SCAN+rVV10 relaxation of a slab in our DFT code, 5 runs (8 to 17 atoms): 19 to 173 s each on 16 vCPUs (AMD EPYC, Intel Xeon).", "r²SCAN+rVV10 single point of a slab in our DFT code, 5 runs (8 to 17 atoms): 12 to 125 s each on 16 vCPUs (AMD EPYC, Intel Xeon)."]}